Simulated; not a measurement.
{"formula": "SrTiO3", "space_group": "Pm-3m", "property": "a dopant's or impurity's charge states, levels and formation energy", "of": {"defect": "Ce on Ti's site"}, "series": ["Guests on Ti's site in SrTiO3 (Pm-3m)", "Ce on Ti's site in different crystals"], "results": {"r²SCAN": {"method": {"name": "r²SCAN supercell at one k-point, searched from several starting structures in PBEsol, corrected for its size, and set against HSE06's band edges, with the energies of the states that are stable or nearly so from a larger supercell of 130 atoms", "program": "VASP 6.6.1 for the supercells and the alignment of the band edges, and our DFT code for the host's permittivities, gap in HSE06 and competing phases, with our own scripts for the search, the relaxations and the size correction", "known_error": "Levels of a 4f shell weren't checked against measurement. In r²SCAN, Eu's lay 1.1 and 2.9 eV nearer the valence band, in two crystals, than an empirical model of spectra puts them. Formation energies were checked only for 8 interstitial 3d metals in Si, and were 0.43 eV (16%) from measured ones on average, and mostly too low.", "formation_energies": "They are VASP's, all raised by 0.07 eV, which is our DFT code's difference from it on single points at a charge of 0, each with its own elements. That is because VASP's PAW files here are lighter."}, "values": {"host_band_gap_in_HSE06_eV": 3.33, "stable_charges": [0], "further_charges_may_be_stable": true, "transition_levels": [], "formation_energy_with_fermi_level_at_valence_band_top_eV": {"0": 1.91}, "formation_energy_with_fermi_level_in_mid_gap_eV": 1.91, "growth_for_these_energies": {"favours_the_defect": "most", "chemical_potentials_from_elements_at_0_K_eV": {"Ce": -4.6, "Ti": -4.5}, "in_equilibrium_with": ["solid Sr₄Ti₃O₁₀ from the Materials Project", "solid CeO₂ from the Materials Project"]}}, "bader_charges": {"method": "Bader's partition of r²SCAN's density in our DFT code, on VASP's structures and spins, in units of e. They are usually much smaller than formal charges.", "by_the_cell's_charge": {"+2": {"guest": 2.29, "atom_that_it_replaces": 2.34, "nearest_neighbours": [{"element": "O", "count": 6, "mean_charge": -1.18, "in_the_perfect_crystal": -1.32}]}, "0": {"guest": 2.3, "atom_that_it_replaces": 2.34, "nearest_neighbours": [{"element": "O", "count": 6, "mean_charge": -1.28, "in_the_perfect_crystal": -1.32}]}}}, "second_code": {"method": "Our DFT code repeated the stable states in r²SCAN as single points on VASP's structures and spins, with its own PAW files and its own energies of the elements. It then searched each for a lower electronic state, with the spin free and the atoms held. The structures, the band edges, any change in a larger supercell and any hydrogen-like estimate are taken from the first calculation, so those aren't checked.", "formation_energy_from_the_elements_in_mid_gap": {"VASP_eV": 1.74, "dft_eV": 1.81, "difference_as_percent": 4.2}, "search_by_charge": {"+2": "It found no state more than 0.05 eV lower.", "0": "It found no state more than 0.05 eV lower."}}}, "HSE06": {"method": {"name": "HSE06 supercell at one k-point, with the atoms relaxed from where r²SCAN left them after a search in PBEsol, and corrected for its size, with r²SCAN's changes of energy in a larger supercell of 130 atoms", "program": "Our DFT code, after the semilocal runs in VASP 6.6.1, with our own scripts for the search, the relaxations and the size correction", "known_error": "Levels of a 4f shell weren't checked against measurement. In r²SCAN, Eu's lay 1.1 and 2.9 eV nearer the valence band, in two crystals, than an empirical model of spectra puts them."}, "values": {"host_band_gap_eV": 3.33, "stable_charges": [2, 0], "transition_levels": [{"charges": "+2/0", "above_valence_band_eV": 0.62, "below_conduction_band_eV": 2.71}], "further_charges_may_be_stable": true}}, "DD-RSH-CAM": {"method": {"name": "DD-RSH-CAM supercell at one k-point, with the atoms relaxed from where r²SCAN left them after a search in PBEsol, and corrected for its size, with r²SCAN's changes of energy in a larger supercell of 130 atoms", "program": "Our DFT code, after the semilocal runs in VASP 6.6.1, with our own scripts for the search, the relaxations and the size correction", "known_error": "Levels of a 4f shell weren't checked against measurement. In r²SCAN, Eu's lay 1.1 and 2.9 eV nearer the valence band, in two crystals, than an empirical model of spectra puts them."}, "values": {"host_band_gap_eV": 4.27, "stable_charges": [0], "further_charges_may_be_stable": true, "transition_levels": []}}}, "formation_energy_from_the_elements_in_mid_gap": {"about": "The guest comes from its element at 0 K, and any atom that it replaces returns to its own, so no compound limits their chemical potentials. The Fermi level is in the middle of HSE06's gap, and each method has its own lowest charge there. The elements have r²SCAN's structures and magnetic orders in each method, but for weak moments and moves worth under 0.05 eV, and any change that r²SCAN found in a larger supercell is added in each. Unless it's noted otherwise, the r²SCAN and rev-vdW-DF2 values are VASP's, shifted by our DFT code's difference from it on single points in r²SCAN. The HSE06 value comes from the same code and supercells as its levels, with no dispersion forces. The rev-vdW-DF2 value comes from single points in VASP on r²SCAN's structures and spins, at each charge within 0.5 eV of the lowest in r²SCAN. HSE06's and rev-vdW-DF2's formation energies haven't been checked against measurements. HSE06's value rests on elemental Ce and Ti, and a hybrid is poorly suited to a metal with partly filled d bands.", "r²SCAN": {"program": "VASP, shifted towards our DFT code", "charge": 0, "energy_eV": 1.81}, "HSE06": {"program": "our DFT code", "charge": 0, "energy_eV": 1.11, "by_charge_with_fermi_level_at_valence_band_top_eV": {"+2": -0.12, "0": 1.11}}, "rev-vdW-DF2": {"program": "VASP, shifted towards our DFT code", "charge": 0, "energy_eV": 1.83}, "agreement": {"on_the_sign": "they agree", "spread_eV": 0.72, "spread_as_percent_of_the_mean_size": 45}}, "explaining_quantities": {"about": "These are for the first supercell, and the charges that came out stable, except those whose energy is only an estimate. Each functional relaxes from the last one's structure, and stops once it's predicted to gain under 8 meV more (16 in r²SCAN, after its first step), so distances may be a few hundredths of an Å off its own minimum, or still the last one's. One k-point can split bonds that should be equal, by as much as 6% for a soft centre in a narrow gap, and so a splitting of that size doesn't show a real distortion. A guest's move off its site may be false too. Orbitals are Kohn–Sham ones at the supercell's one k-point, which misses the band edges, and count from that functional's own valence-band top with no correction for the cell's charge, so they aren't transition levels. The nearest atoms needn't all be bonded.", "host_band_edges_on_r²SCAN's_structure_with_the_mean_potentials_aligned": {"r²SCAN": {"valence_band_top_eV": 0.0, "conduction_band_bottom_eV": 2.24}, "HSE06": {"valence_band_top_eV": -0.7, "conduction_band_bottom_eV": 2.63}}, "r²SCAN": {"moments_and_shares": "within VASP's atomic spheres", "nearest_atoms_of_the_replaced_atom_Å": {"O": [1.95, 1.95, 1.95, 1.95, 1.95, 1.95]}, "by_charge": {"+2": {"is_settled": false, "nearest_atoms_Å": {"O": [2.11, 2.11, 2.15, 2.21, 2.44]}, "guest_off_its_site_Å": 0.21, "largest_move_of_a_host_atom_Å": 1.16, "the_cell's_moment_μB": 0, "highest_filled_orbital": {"eV": -0.33, "percent_on_the_guest": 1}, "lowest_empty_orbital": {"eV": 2.17, "percent_on_the_guest": 99}}, "0": {"nearest_atoms_Å": {"O": [2.13, 2.13, 2.14, 2.15, 2.15, 2.15]}, "guest_off_its_site_Å": 0.0, "largest_move_of_a_host_atom_Å": 0.43, "the_cell's_moment_μB": 0, "highest_filled_orbital": {"eV": -0.35, "percent_on_the_guest": 3}, "lowest_empty_orbital": {"eV": 2.59, "percent_on_the_guest": 94}}}}, "HSE06": {"moments_and_shares": "Hirshfeld's and Voronoi's, in our DFT code", "nearest_atoms_of_the_replaced_atom_Å": {"O": [1.95, 1.95, 1.95, 1.95, 1.95, 1.95]}, "by_charge": {"+2": {"nearest_atoms_Å": {"O": [2.14, 2.18, 2.45]}, "guest_off_its_site_Å": 0.18, "largest_move_of_a_host_atom_Å": 1.11, "the_cell's_moment_μB": 0, "highest_filled_orbital": {"eV": -0.34, "percent_on_the_guest": 0}, "lowest_empty_orbital": {"eV": 3.89, "percent_on_the_guest": 8}}, "0": {"nearest_atoms_Å": {"O": [2.13, 2.13, 2.14, 2.15, 2.15, 2.15]}, "guest_off_its_site_Å": 0.0, "largest_move_of_a_host_atom_Å": 0.4, "the_cell's_moment_μB": 0, "highest_filled_orbital": {"eV": -0.39, "percent_on_the_guest": 1}, "lowest_empty_orbital": {"eV": 3.83, "percent_on_the_guest": 2}}}}, "DD-RSH-CAM": {"moments_and_shares": "Hirshfeld's and Voronoi's, in our DFT code", "nearest_atoms_of_the_replaced_atom_Å": {"O": [1.95, 1.95, 1.95, 1.95, 1.95, 1.95]}, "by_charge": {"+2": {"is_settled": false, "nearest_atoms_Å": {"O": [2.11, 2.11, 2.14, 2.14, 2.46]}, "guest_off_its_site_Å": 0.13, "largest_move_of_a_host_atom_Å": 1.06, "the_cell's_moment_μB": 0, "highest_filled_orbital": {"eV": -0.34, "percent_on_the_guest": 0}, "lowest_empty_orbital": {"eV": 4.85, "percent_on_the_guest": 2}}, "0": {"nearest_atoms_Å": {"O": [2.13, 2.13, 2.14, 2.14, 2.14, 2.14]}, "guest_off_its_site_Å": 0.0, "largest_move_of_a_host_atom_Å": 0.36, "the_cell's_moment_μB": 0, "highest_filled_orbital": {"eV": -0.37, "percent_on_the_guest": 0}, "lowest_empty_orbital": {"eV": 4.8, "percent_on_the_guest": 1}}}}}, "structure": {"host": {"relaxed_in": "r²SCAN", "relaxed_by": "our DFT code", "cell": {"a": 3.907}, "sites": [["Sr", "1a", 0, 0, 0], ["Ti", "1b", 0.5, 0.5, 0.5], ["O", "3c", 0, 0.5, 0.5]], "starting_structure": "a measured one from the Crystallography Open Database"}, "defect_in_r²SCAN": {"supercell_vectors_Å": [[3.907, 7.813, 3.907], [3.907, 3.907, -7.813], [-3.907, 7.813, -3.907]], "the_16_nearest_atoms_from_the_guest_by_charge_Å": {"+2, not settled": [["O", -0.3, 2.08, -0.05], ["O", 0.28, -2.08, -0.17], ["O", 2.06, 0.32, -0.34], ["O", -2.13, -0.25, -0.13], ["O", -0.08, 0.05, -2.2], ["O", 1.02, -0.08, 2.22], ["Sr", 2.02, 2.14, 1.78], ["Sr", -2.13, 2.08, 1.76], ["Sr", -2.12, -2.09, 1.77], ["Sr", -1.98, 1.95, -2.12], ["Sr", 2.1, -2.2, 1.73], ["Sr", 1.92, 1.96, -2.19], ["Sr", 1.94, -1.96, -2.18], ["Sr", -2.01, -1.95, -2.16], ["Ti", -0.2, 0.03, 3.83], ["Ti", 3.9, 0.0, -0.18]], "0": [["O", 0.18, -2.11, -0.21], ["O", -0.17, 2.11, 0.24], ["O", 0.37, 0.16, -2.11], ["O", -2.11, -0.14, -0.35], ["O", 2.11, 0.15, 0.35], ["O", -0.37, -0.16, 2.11], ["Sr", -2.01, 2.0, -1.97], ["Sr", 2.01, -2.0, 1.98], ["Sr", -1.97, -2.02, -2.02], ["Sr", 2.01, -1.99, -2.0], ["Sr", -2.01, 1.99, 2.01], ["Sr", 1.97, 2.02, 2.03], ["Sr", 2.03, 2.03, -1.97], ["Sr", -2.03, -2.04, 1.98], ["Ti", -0.02, -0.01, -3.94], ["Ti", 0.02, 0.0, 3.95]]}}}, "notes": {"on all the methods": ["The perfect crystal gains by a distortion that a defect or a carrier set off in another calculation, so it is probably unstable at 0 K. These numbers count from the undistorted form, and a state whose cell has taken up that distortion comes out too low.", "Charges from +2 to −2 were calculated, in a supercell of 60 atoms whose images lie 9.6 Å apart. There, at one mean-value k-point, away from Γ, VASP relaxed 38 defect structures with PBEsol, and then, with r²SCAN, the best at each charge that the defect held. A relaxation stops, often at its first step in the second functional, once it is predicted to gain under 4 meV more in the first or 8 meV in the second (16 after its first step), and that gain is counted. One that runs out of steps may have up to 50 meV left. The size correction (after Kumagai and Oba) uses a static permittivity taken as over 200. In our DFT code's perturbation theory with r²SCAN a polar vibration is imaginary, at 91i cm⁻¹, so the crystal has no static permittivity of its own, and that vibration is taken as real and very soft. Of the structures in PBEsol, 16 began from random distortions, at charges of +2 and 0, and twelve of these came to no usable end. Where PBEsol left other forms near the best there, the lowest few were relaxed in r²SCAN too. Last, at +2, five in PBEsol began with two of the host's O atoms joined, which led to a lower state at a charge of +2. That stage, with its finds carried to nearby charges, lowered the first supercell's own state by 1.16 eV at +2.", "An electron that might trap itself beside it wasn't sought.", "This Ce has no valence electron left to give once the defect's charge is 0, so at +2 the further holes are on the host's atoms.", "Only the nearest neighbours are listed, so longer bonds may be left out.", "Every value leaves out spin–orbit coupling, which in r²SCAN narrows the host's gap by 0.02 eV (1%).", "The host was relaxed with its symmetry kept. On a coarser k-mesh that both codes took, VASP's gap with the supercell's PAW files differs from our DFT code's in HSE06 by −0.077 eV (−2.3%), and in DD-RSH-CAM by −0.089 eV (−2.1%). The conduction-band bottom is set by our DFT code's gap, so depths below it from VASP's cells would change by as much against VASP's own.", "DD-RSH-CAM's share of exact exchange comes from the electronic permittivity in r²SCAN, and wasn't made self-consistent. Fitted to the screening in the random-phase approximation on r²SCAN's bands, its inverse range is 1.43 Å⁻¹.", "The search can still miss a lower structure. In 91 settled defects of a random sample, twelve further random starting structures at each charge that they held lowered the least energy at some Fermi level by over 0.1 eV in 11, in r²SCAN's first supercell. The median of those falls was 0.4 eV (17% of the gap), and the largest 1.9 eV. Counting unstable charges too, 27 of 424 states fell by over 0.1 eV. This record's values include no such further random structures.", "To scale any error here, 0.1 eV is 3% of this crystal's gap in HSE06. The tests and other runs of ours that the methods' notes cite mostly used earlier builds of the programs."], "on r²SCAN": ["Aligned by the mean electrostatic potential, HSE06's valence-band top lies 0.70 eV below r²SCAN's, and its conduction-band bottom 0.39 eV above r²SCAN's, whose gap is 2.24 eV with the supercell's settings. Unless it is said below, a deep level stays put while those edges move, so its depth changes by that edge's shift.", "With r²SCAN, VASP also relaxed the states that are stable or nearly so in a larger supercell, of 130 atoms whose images lie 12.4 Å apart, and corrected them likewise. That changed their energies by −0.21 eV at +2, −0.21 eV at +1 with the hole trapped and −0.26 eV at 0. The results include those changes, while the structures and the relaxation that follows a capture are the first cell's. Any other charge takes the change of the nearest one that was repeated without a trapped carrier. Counting from the valence-band top, the first cell alone gave (+2/0) at 0.58 eV. Not all of that is settled. A still larger cell might move the formation energy by up to as much again, either way.", "At a charge of 0, it has 6 O at 2.14 Å, where Ti had 6 O at 1.95 Å. At a charge of +2, it has 6 O at 2.10 to 2.44 Å, where Ti had 6 O at 1.95 Å, and one O atom has moved 1.2 Å off its site, and two O have formed a bond of 1.50 Å.", "The following capture's numbers are only for information, and aren't settled, since the energy of one of its two charges isn't. At a charge of +1 the defect can capture an electron from the conduction-band bottom, which frees 2.99 eV. The atoms then move, by 3.2 amu^½ Å in mass-weighted distance, and give 1.09 eV to phonons, so the emission peaks at 1.91 eV. Of that relaxation, 0.35 eV is the correction for the cell's size, mostly for the ions' polarisation beyond it. The motion and its forces are only those within the cell. By the forces that set off that motion, the phonons' mean energy is 59 meV, and so the Huang–Rhys factor is 18. That makes the band 0.60 eV wide at half its height in the cold, and 0.66 eV at 300 K. The two states' parabolas cross 0.83 eV up, which is the classical barrier to capture without light. Any error in HSE06's gap passes into these energies. This capture is at the level (+1/0), 0.34 eV above the valence-band top and 2.99 eV below the conduction-band bottom. That isn't among the levels above, since the state at a charge of +1 misses being stable by 0.22 eV where it comes nearest. In that state the hole traps itself. 53% of its orbital is on one O, with 27% in all on two more O nearby. The first O's 2 bonds to Ti, of 1.95 to 1.98 Å, lengthen by between 0.07 and 0.11 Å, and its 4 bonds to Sr, of 2.56 to 2.95 Å, lengthen by between 0.01 and 0.06 Å. Farther out, one O at 2.65 Å moves most, by 0.40 Å.", "Where Ce has a partly filled d or f shell, its levels are less sure, since r²SCAN misplaces such a shell. Spin–orbit coupling is left out, though it is strong in the f shell of Ce.", "The charge +1 misses being stable by 0.23 eV. But its hole is taken to move with the valence-band top from r²SCAN to HSE06, which adds 0.70 eV, while those at +2 aren't, with much the same bonds to the guest. So it may be stable, and its energy and levels aren't settled. Whether a charge more positive than 0 is stable isn't known, since that turns on an energy that this method can't give.", "These numbers aren't settled, and are only for information. With the Fermi level at the valence-band top, the formation energy came out at 0.78 eV at a charge of +2 and 1.57 eV at +1. A localised carrier's energy is from an orbital of the distorted cell without it, and moves with its band edge from r²SCAN to HSE06. Counted from the valence-band top, the runs put the level (+2/0) at 0.56 eV.", "O₂ is taken as no richer than at 1000 K and 1 bar, and all else is at 0 K.", "In such a compound of Ti, HSE06's gap may be too wide as well as too narrow, and the levels' depths err with it. The edges' error also passes into the formation energies of charged states, and of those with a shallow or localised carrier.", "The chemical potentials rest on energies at 0 K in r²SCAN, by our DFT code, of the elements, the host and any competing phases, each relaxed within its symmetry and searched for lower magnetic states in small cells. Those phases were picked from lists of known and predicted crystals by earlier calculations and learned potentials' estimates, so one may have been missed. Unmeasured cells that seem to be only the host with a little of the guest weren't counted.", "The formation energy depends only on the difference between the two chemical potentials, and other pairs may give the same."], "on HSE06": ["Our DFT code then relaxed the perfect cell and three of the defect's structures in HSE06, on the same lattice. The perfect cell's atoms hardly moved. The valence-band top is the perfect cell's highest level, moved by HSE06's step from its k-point to the true top, and the gap of 3.3 eV is HSE06's by our DFT code.", "At each structure's end our DFT code searched for a lower electronic state, with the net spin free. The atoms were held in that search, so it can miss a state that is lower only once they have moved. For the states that count it found none more than 0.03 eV lower.", "With r²SCAN, VASP also relaxed the states that are stable or nearly so in a larger supercell, of 130 atoms whose images lie 12.4 Å apart, and corrected them likewise. That changed their energies by −0.21 eV at +2, −0.21 eV at +1 and −0.26 eV at 0. HSE06 wasn't run in that cell, and its energies at those charges are given the same changes. Any other charge takes the change of the nearest one that was repeated without a trapped carrier. Where its own hole is spread and not trapped, that state takes the change of the one without it.", "As the Fermi level rises through the gap, the defect's charge goes from +2 to 0. (+2/0) lies 0.62 eV above the valence-band top and 2.71 eV below the conduction-band bottom. It takes more than one electron at once (negative U), and there the charge +1 lies 0.34 eV higher. No negative state was found to be stable in the gap.", "Counting from the valence-band top, the study from r²SCAN's energies, in the same gap, has (+2/0) at 0.56 eV. Not all of that study's levels are settled.", "At a charge of 0, it has 6 O at 2.14 Å, where Ti had 6 O at 1.95 Å. At a charge of +2, it has 6 O at 2.10 to 2.45 Å, where Ti had 6 O at 1.95 Å, and one O atom has moved 1.1 Å away from the defect's site, and two O have formed a bond of 1.45 Å.", "The defect's own relaxation in HSE06 gained 0.11 eV at +2, 0.04 eV at +1 and 0.04 eV at 0.", "The following capture's numbers are only for information, and aren't settled, since one of its two states isn't counted as stable. At a charge of +2 the defect can capture an electron from the conduction-band bottom, which frees 2.37 eV. The atoms then move, by 4.7 amu^½ Å in mass-weighted distance, and give 3.02 eV to phonons, which is more than that, so it gives off no light. Of that relaxation, 0.28 eV is the correction for the cell's size, mostly for the ions' polarisation beyond it. The motion and its forces are only those within the cell. By the forces that set off that motion, the phonons' mean energy is 23 meV, and so the Huang–Rhys factor is 130. The two states' parabolas cross 0.04 eV up, which is the classical barrier to capture without light. Any error in HSE06's gap passes into these energies. This capture is at the level (+2/+1), 0.96 eV above the valence-band top and 2.37 eV below the conduction-band bottom. That isn't among the levels above, since the state at a charge of +1 misses being stable by 0.34 eV where it comes nearest. In that state, with one unpaired electron and 61% of the atoms' spin on one O, it has 6 O at 2.12 to 2.19 Å, where Ti had 6 O at 1.95 Å.", "Where Ce has a partly filled d or f shell, its levels are less sure, since its starting structures and spins come from semilocal functionals, and a hybrid too can misplace such a shell. Spin–orbit coupling is left out, though it is strong in the f shell of Ce.", "In the study in r²SCAN, but for the move of the valence-band top to HSE06's, the last hole at a charge of +2 is bound hardly more deeply, if at all, than one that traps itself in the perfect crystal, which gains perhaps 0.15 eV with its self-interaction avoided. So it may belong or pass to the host, and that charge may not be stable. In such a compound of Ti, HSE06's gap may be too wide as well as too narrow, and the levels' depths err with it.", "The search didn't go past a charge of +2, at which two O are bonded to each other. Such a state can often take a further hole, so a higher charge may be stable.", "At a charge of +2, some of the holes are in a bond between the host's own O atoms. In HSE06 the lowest such bond that we found in the perfect crystal, calculated likewise, has its own level (+2/0) 0.53 eV above the valence-band top. To move two of the defect's holes into one far away would cost 0.17 eV at +2."], "on DD-RSH-CAM": ["Our DFT code then relaxed the perfect cell and three of the defect's structures in DD-RSH-CAM, on the same lattice. The perfect cell's atoms hardly moved. The valence-band top is the perfect cell's highest level, moved by DD-RSH-CAM's step from its k-point to the true top, and the gap of 4.3 eV is DD-RSH-CAM's by our DFT code. DD-RSH-CAM's share of exact exchange falls from 100% at short range to 18% at long range, which is the inverse of the crystal's electronic permittivity, and is half way between at 0.3 Å. Where a band edge is made of d levels whose shell isn't full, DD-RSH-CAM's gap can be far too wide: by 1 to 3 eV in the monoxides from MnO to NiO (Liu et al., 2020, J. Phys.: Condens. Matter 32, 015502). In our tests it is 0.7 eV too wide in TiO₂, whose shell is empty, and in LiCoO₂, whose cobalt has no moment, it is 6.5 eV where HSE06 gives 4.2.", "At a charge of +2, some of the holes are in a bond between the host's own O atoms. In DD-RSH-CAM the lowest such bond that we found in the perfect crystal, calculated likewise, has its own level (+2/0) 1.04 eV above the valence-band top. The defect's state in DD-RSH-CAM lies only 0.07 eV lower than it would with such holes in such bonds far away, so they are taken as the host's, and that method counts no charge from +2 up. Whether a charge more positive than 0 is stable isn't known.", "At each structure's end our DFT code searched for a lower electronic state, with the net spin free. The atoms were held in that search, so it can miss a state that is lower only once they have moved. For the states that count it found none more than 0.03 eV lower.", "With r²SCAN, VASP also relaxed the states that are stable or nearly so in a larger supercell, of 130 atoms whose images lie 12.4 Å apart, and corrected them likewise. That changed their energies by −0.21 eV at +2, −0.21 eV at +1 and −0.26 eV at 0. DD-RSH-CAM wasn't run in that cell, and its energies at those charges are given the same changes. Any other charge takes the change of the nearest one that was repeated without a trapped carrier. Where its own hole is spread and not trapped, that state takes the change of the one without it.", "As the Fermi level rises through the gap, the defect's charge seems to go from +2 to 0. (+2/0) isn't settled, and came out 1.08 eV above the valence-band top and 3.19 eV below the conduction-band bottom. It takes more than one electron at once (negative U), and there the charge +1 lies 0.19 eV higher. No negative state was found to be stable in the gap.", "Counting from the valence-band top, the study from r²SCAN's energies, in HSE06's gap of 3.3 eV, has (+2/0) at 0.56 eV. That puts (+2/0) 2.77 eV below HSE06's conduction-band bottom. Not all of that study's levels are settled.", "At a charge of 0, it has 6 O at 2.14 Å, where Ti had 6 O at 1.95 Å. At a charge of +2, it has 6 O at 2.10 to 2.46 Å, where Ti had 6 O at 1.95 Å, and one O atom has moved 1.1 Å off its site, and two O have formed a bond of 1.44 Å.", "The defect's own relaxation in DD-RSH-CAM gained 0.22 eV at +2, 0.12 eV at +1 and 0.11 eV at 0.", "The following capture's numbers are only for information, and aren't settled, since one of its two states isn't counted as stable. At a charge of +2 the defect can capture an electron from the conduction-band bottom, which frees 3.00 eV. Its luminescence isn't settled, since with the atoms held the charge of +1 didn't stay on the defect, so these numbers are only for information. The atoms then move, by 4.5 amu^½ Å in mass-weighted distance, and give 3.29 eV to phonons, which is more than that, so it gives off no light. Of that relaxation, 0.14 eV is the correction for the cell's size, mostly for the ions' polarisation beyond it. The motion and its forces are only those within the cell. By the forces that set off that motion, the phonons' mean energy is 7 meV, and so the Huang–Rhys factor is 501. The two states' parabolas cross 0.01 eV up, which is the classical barrier to capture without light. Any error in DD-RSH-CAM's gap passes into these energies. This capture is at the level (+2/+1), 1.27 eV above the valence-band top and 3.00 eV below the conduction-band bottom. That isn't among the levels above, since the state at a charge of +1 misses being stable by 0.19 eV where it comes nearest. In that state, with one unpaired electron and 70% of the atoms' spin on one O, it has 6 O at 2.13 to 2.19 Å, where Ti had 6 O at 1.95 Å.", "Where Ce has a partly filled d or f shell, its levels are less sure, since its starting structures and spins come from semilocal functionals, and a hybrid too can misplace such a shell. Spin–orbit coupling is left out, though it is strong in the f shell of Ce."]}, "run_times": ["HSE06 single point, with a search for lower states, in our DFT code, 2 runs (60 atoms): 207 to 1,462 s each on 8 vCPUs (AMD EPYC).", "HSE06 relaxation, with a search for lower states, in our DFT code, 5 runs (60 atoms): 83 to 1,534 s each on 8 vCPUs (AMD EPYC, Intel Xeon).", "HSE06 band edges of the host in our DFT code (5 atoms): 6 s on 16 vCPUs (AMD EPYC).", "DD-RSH-CAM single point, with a search for lower states, in our DFT code, 2 runs (60 atoms): 386 to 1,029 s each on 8 vCPUs (AMD EPYC).", "DD-RSH-CAM relaxation, with a search for lower states, in our DFT code, 5 runs (60 atoms): 120 to 2,006 s each on 8 vCPUs (AMD EPYC, Intel Xeon).", "DD-RSH-CAM band edges of the host in our DFT code (5 atoms): 7 s on 16 vCPUs (AMD EPYC).", "HSE06 single point of a reference in our DFT code, 2 runs (1 to 2 atoms): 25 to 37 s each on 8 vCPUs (AMD EPYC).", "r²SCAN single point, with a search for lower states, in our DFT code, 3 runs (60 atoms): 39 to 49 s each on 8 vCPUs (AMD EPYC).", "r²SCAN single point of a reference in our DFT code, 2 runs (1 to 2 atoms): 3 to 6 s each on 8 vCPUs (AMD EPYC)."]}